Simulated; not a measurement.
{"formula": "CaMgAg4Al2", "space_group": "R-3m", "property": "Bader charges", "method": {"name": "r²SCAN, with Bader's analysis of the density", "program": "our DFT code", "known_error": "In our tests on over 100 crystals, our DFT code's and VASP's mean charges of an element differed by 0.01 e in the median, and by about 0.3 e at most, in perchlorates, where our DFT code's match a calculation with all the electrons."}, "notes": ["Sites are numbered by element in the order of the structure's list, and are given only where an element's atoms differ by 0.05 e or more.", "A Bader charge is not an oxidation state: in a salt it's usually smaller, and in an alloy it also counts how the atoms share the space.", "Our own script averages the atoms' charges, and gives any maximum of the density on a bond between two like atoms of a non-metal or metalloid to those atoms.", "Electrons between the atoms, as in an electride, count as an atom's unless the density has a maximum there."], "structure": {"cell": {"a": 4.566, "c": 25.27}, "sites": [["Ca", "3a", 0, 0, 0], ["Mg", "3b", 0, 0, 0.5], ["Ag", "6c", 0, 0, 0.1273], ["Ag", "6c", 0, 0, 0.3957], ["Al", "6c", 0, 0, 0.2438]], "relaxed_in": "r²SCAN", "starting_structure": "a calculated one from the Alexandria database"}, "values": {"mean_charges_e": {"Ca": 1.39, "Mg": 1.6, "Ag": -1.11, "Al": 0.73}, "charges_of_unlike_sites_e": {"Ag1": -1.01, "Ag2": -1.21}, "mean_basin_volumes_Å3": {"Ca": 13.8, "Mg": 5.7, "Ag": 25.5, "Al": 15.3}}, "ground_state": {"method": "r²SCAN", "program": "our DFT code", "energy_above_hull_meV_per_atom": 87, "magnetic_order": "none"}, "run_times": {"this_property": ["Our DFT code, r²SCAN single point with Bader charges (8 atoms, 722 k-points): 27 s on 4 vCPUs (Intel Xeon)."]}}